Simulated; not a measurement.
{"formula": "Ti4Co2Ni3", "space_group": "C2/m", "property": "relaxed structure and formation energy", "method": {"name": "r²SCAN", "program": "dft", "known_error": "On magnetic metals in our tests, it missed measured formation enthalpies by 0.08 eV per atom and volumes by 2% on average. Its competing phases and elements may have used any of our builds. Put on one zero, their energies agreed within 0.13 meV per atom in nine of ten, but about one magnetic run in fifty ended in another state."}, "notes": ["A learned potential took the relaxation's first steps, and DFT finished it. No distortion of lower symmetry was looked for, except any that an order of spins or orbitals brings, so the crystal may be unstable against one.", "The hull is built from a list of measured and predicted phases of these elements, in the same method. Most of those were relaxed by a learned potential and then loosely by DFT, which in a few left the potential's cell as it was.", "In our tests the cohesive energies of 22 transition metals missed by 0.4 eV per atom on average, and a compound carries its elements' errors in proportion.", "The states at the Fermi level are averaged over about 0.1 eV.", "A label such as Ti1 counts that element's sites, in the structure's order.", "The formation energy is relative to ω-Ti (lower in r²SCAN than its usual form), ferromagnetic fcc Co (lower in r²SCAN than its usual form) and ferromagnetic fcc Ni.", "Our list of phases has no other structure of this formula, so none was compared.", "r²SCAN puts the magnetic metals Cr, Fe and Co too low in energy beside many of their compounds, so one that has been made can seem unstable, most of all where that element is among its competing phases. In our tests, the formation energies of CoSb, Co₂P, Zr₂Co, HfCo₂, FeGe, FeSi and Cr₃Si lay about 0.1 to 0.2 eV per atom above measured ones, but those of Pt's alloys with Cr or Fe (CrPt₃, FePt, FePt₃ and Fe₃Pt) lay about as far below.", "r²SCAN can give a metal moments that are too large, or that the real one lacks, and can choose the wrong order."], "structure": {"cell": {"a": 7.759, "b": 3.937, "c": 7.752, "beta": 100}, "sites": [["Ti", "4i", 0.034, 0, 0.3377], ["Ti", "4i", 0.3421, 0, 0.1143], ["Co", "4i", 0.3111, 0, 0.7777], ["Ni", "2a", 0, 0, 0], ["Ni", "4i", 0.3392, 0, 0.4534]], "relaxed_in": "r²SCAN", "before_relaxation": {"source": "a calculated one from the Alexandria database", "space_group": "C2/m", "cell": {"a": 7.813, "b": 3.847, "c": 7.913, "beta": 99.08}, "sites": [["Ti", "4i", 0.035, 0, 0.3374], ["Ti", "4i", 0.3392, 0, 0.118], ["Co", "4i", 0.3167, 0, 0.7898], ["Ni", "2a", 0, 0, 0], ["Ni", "4i", 0.3407, 0, 0.452]]}}, "values": {"formation_energy_eV_per_atom": -0.299, "energy_above_hull_meV_per_atom": 120, "cohesive_energy_eV_per_atom": 4.98, "band_gap_eV": 0.0, "states_at_fermi_level_per_eV_per_atom": 0.66, "unenhanced_sommerfeld_coefficient_mJ_per_K2_per_mol_of_atoms": 1.55, "density_g_per_cm3": 6.91, "volume_Å3_per_atom": 12.96, "magnetic_order": "ferrimagnetic", "kind_of_order_is_decided_in_this_method": true, "net_moment_μB_per_formula_unit": 0.14, "dimensions_of_bonding": 3, "is_polar": false, "nearest_neighbours_Å": {"Ti–Ni": 2.38, "Ti–Co": 2.52}, "neighbours": {"Ti1": "6 Ni at 2.38 to 2.73 Å, 3 Co (2 at 2.55 and 1 at 2.67 Å) and 4 Ti (1 at 2.66, 2 at 2.86 and 1 at 3.19 Å)", "Ti2": "4 Co (2 at 2.52, 1 at 2.58 and 1 at 2.68 Å), 4 Ni (2 at 2.56, 1 at 2.63 and 1 at 2.65 Å) and 6 Ti (4 at 2.86, 1 at 3.19 and 1 at 3.26 Å)", "Co": "7 Ti at 2.52 to 2.68 Å and 5 Ni (1 at 2.56, 2 at 2.78 and 2 at 2.85 Å)", "Ni1": "8 Ti (4 at 2.56, 2 at 2.59 and 2 at 2.65 Å) and 4 Co at 2.85 Å", "Ni2": "6 Ti (1 at 2.38, 3 at 2.63 and 2 at 2.73 Å), 3 Ni (1 at 2.47 and 2 at 2.58 Å) and 3 Co (1 at 2.56 and 2 at 2.78 Å) [cuboctahedron]"}, "shortest_distances_of_other_pairs_Å": {"Co–Co": 3.94}, "lowest_mixture_of_other_formulas": [{"formula": "TiCo", "space_group": "Pm-3m", "share_of_atoms": 0.444, "formation_energy_eV_per_atom": -0.408, "structure_is_from": "the Materials Project"}, {"formula": "TiNi", "space_group": "Cmcm", "share_of_atoms": 0.333, "formation_energy_eV_per_atom": -0.4, "structure_is_from": "the Materials Project"}, {"formula": "TiNi3", "space_group": "P6_3/mmc", "share_of_atoms": 0.222, "formation_energy_eV_per_atom": -0.465, "structure_is_from": "the Materials Project"}], "energy_above_that_mixture_meV_per_atom": 120}, "run_times": {"relaxation_and_ground_state": ["The learned potential PET-OMat, first guess at the structure, which DFT may not use (9 atoms): 9 s on 4 vCPUs (AMD EPYC).", "r²SCAN single point (9 atoms, 72 k-points, spin-polarised): 2.0 min on 4 vCPUs (AMD EPYC).", "r²SCAN relaxation, 2 runs (9 atoms, spin-polarised): 21 s (300 k-points, 7 steps) and 46 s (320 k-points, 8 steps) on 16 vCPUs (AMD EPYC).", "r²SCAN single point (9 atoms, 384 k-points, light settings): 11 s on 4 vCPUs (AMD EPYC).", "r²SCAN single point, 14 runs (spin-polarised): from 12 s (9 atoms, 384 k-points, light settings) to 43 s (18 atoms, 192 k-points, light settings) on 16 vCPUs (AMD EPYC), summing to 5.8 min.", "r²SCAN single point with band energies (9 atoms, 784 k-points, bands at 546 k-points, spin-polarised): 39 s on 16 vCPUs (AMD EPYC).", "Together these used 2.2 vCPU-hours."]}}